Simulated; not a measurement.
{"formula": "Ag2AsOF5", "space_group": "Imm2", "property": "surface energy and band edges", "of": {"face": "(1 3 0)", "termination": "Ag (out of AgF), with F at 0.14 Å, F (out of AgF) at 1.06 Å and AsOF at 1.76 Å beneath it as cut"}, "method": {"name": "r²SCAN on a slab", "program": "dft"}, "notes": ["The cut isn't flat, but goes round some atoms.", "The cut breaks 9.5 Ag–F (2.42 Å) bonds per nm², for the two new faces together.", "The slab is bare and stoichiometric. A learned potential (PET-OMat) chose its cut and starting positions, from which r²SCAN relaxed it, with its middle held.", "The remaining notes are on the crystal's structure and ground state.", "r²SCAN puts Cu's and Ag's filled d levels too high, so such a compound's gap is typically 1 to 2 eV too narrow, and can close."], "caution": "Some of these results are doubtful; see the notes after them.", "values": {"surface_energy_J_per_m2": null, "ionisation_energy_eV": null, "electron_affinity_eV": null}, "structure": {"cell": {"a": 6.196, "b": 7.875, "c": 6.275}, "sites": [["Ag", "4d", 0, 0.2426, 0], ["As", "2a", 0, 0, 0.4384], ["O", "2a", 0, 0, 0.1694], ["F", "2a", 0, 0, 0.7221], ["F", "4c", 0.2908, 0, 0.4627], ["F", "4d", 0, 0.224, 0.4628]], "relaxed_in": "r²SCAN", "starting_structure": "a calculated one, made by putting other elements into a structure from the Materials Project or the Crystallography Open Database and relaxing it with the learned potential PET-OMat", "slab": {"atoms": 45, "thickness_A": 12.1, "surface_cell": {"a": 6.27, "b": 10.57, "gamma": 107.3}}}, "ground_state": {"method": "r²SCAN", "program": "dft", "energy_above_hull_meV_per_atom": 66, "magnetic_order": "none"}, "notes_on_the_results": {"notes": ["More than 3.5 Å below the face, neighbouring atoms move 1.2 Å against each other as the slab relaxes, so it may no longer be a piece of this crystal. So its figures are unreliable, and none is given as a value."], "on_the_method": {"known_error": "None applies, since it gives no value."}}, "run_times": {"this_property": ["The learned potential PET-OMat, first guess at the structure, which DFT may not use (9 atoms): 10 s on 4 vCPUs (AMD EPYC).", "The learned potential PET-OMat, screening and relaxations of candidate slabs, 3 runs (at most 128 atoms): from 57 s (1 face) to 4.7 min (12 faces) on 16 vCPUs (Intel Xeon), summing to 7.5 min.", "r²SCAN relaxation in a fixed cell, 4 runs (9 k-points, cell with vacuum): from 20 s (27 atoms, 11 steps) to 58 s (45 atoms, 11 steps) on 16 vCPUs, summing to 2.5 min.", "r²SCAN single point, 6 runs: from 10 s (9 atoms, 80 k-points) to 49 s (36 atoms, 12 k-points, cell with vacuum) on 4 vCPUs, summing to 2.1 min.", "r²SCAN single point, 2 runs (45 atoms, cell with vacuum): 16 s (16 k-points) and 23 s (8 k-points) on 16 vCPUs (AMD EPYC).", "r²SCAN single point with band energies (45 atoms, 16 k-points, bands at 24 k-points, cell with vacuum): 54 s on 16 vCPUs (AMD EPYC).", "r²SCAN single point with band energies, 2 runs (9 atoms, bands at 1 k-point): 8 s (4×4×4 k-mesh) and 8 s (48 k-points) on 4 vCPUs (AMD EPYC).", "HSE06 single point with band energies (9 atoms, 4×4×4 k-mesh, bands at 1 k-point): 29 s on 16 vCPUs (AMD EPYC).", "HSE06 single point (27 atoms, 9 k-points, cell with vacuum): 38 s on 16 vCPUs (AMD EPYC).", "Together these used 3.5 vCPU-hours.", "These runs were for 3 cuts of its faces together."]}}